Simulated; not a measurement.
{"formula": "Ca3La3Au4", "space_group": "Amm2", "property": "optical response and colour of a metal", "method": {"name": "r²SCAN", "program": "dft", "known_error": "In our tests on 21 metals, its reflectance near 633 nm missed the measured one by 4 percentage points in the median, but by 19 to 28 in copper, TiN and AuAl₂, and in an earlier test by 38 in VN."}, "notes": ["The spectrum is that of independent particles, without local fields or spin–orbit coupling. The free electrons' damping isn't calculated, but taken as 0.1 eV. The transitions between bands are smeared by 0.1 eV, and their lifetimes, which would smooth peaks and dips, are left out.", "A reflectance is a flat surface's at normal incidence, and the colour is that of its mirror reflection in daylight. They and ε are means over polarisations. The film is free-standing and has that mean ε, and the sunlight is AM1.5G. The sphere is far smaller than the wavelength, and a value for a range is a mean over photon energy.", "r²SCAN puts the filled d bands of Au too high, so any transitions from them begin too low, in a true metal by some tenths of an eV. r²SCAN misplaces the f levels of La, so the transitions from or to them are unreliable.", "The lowest plasmon is taken as the first energy at which ε₁ rises through zero with an ε₂ under 2, or under 5 if that zero is sharp. The strongest peak of energy loss can lie far higher."], "values": {"unscreened_plasma_energy_of_free_electrons_eV": 2.21, "least_unscreened_plasma_energy_over_polarisations_eV": 1.95, "polarisation_of_plasmon_and_onset": "along a", "lowest_plasmon_eV": 3.48, "interband_onset_eV": null, "width_of_clear_window_above_plasmon_eV": 0.0, "reflectance_percent": {"450 nm": 55, "550 nm": 65, "633 nm": 65, "650 nm": 65}, "permittivity_at_633_nm": {"ε1": -9.5, "ε2": 12}, "interband_ε2": {"0.5 eV": 99, "0.75 eV": 60, "1 eV": 39, "1.25 eV": 23, "1.5 eV": 20, "2 eV": 11, "3 eV": 3.3, "5 eV": 6.7}, "plasmonic_quality_−ε1/ε2_at_633_nm": 0.81, "colour_CIELAB": {"L*": 84, "a*": -3, "b*": 8, "C*": 9}, "sunlight_absorbed_by_an_opaque_piece_percent": 35, "daylight_through_a_10_nm_film_percent": 41, "width_of_hyperbolic_range_eV": 0.0, "absorption_of_a_small_sphere_in_water_um2_per_um3": {"400 to 700 nm": 41, "700 to 1350 nm": 5.8}, "mean_interband_ε2_from_800_to_2500_nm": 43}, "structure": {"cell": {"a": 4.092, "b": 11.815, "c": 11.84}, "sites": [["Ca", "2a", 0, 0, 0], ["Ca", "4e", 0.5, 0.2456, 0.0862], ["La", "2a", 0, 0, 0.6866], ["La", "4d", 0, 0.1572, 0.3378], ["Au", "2b", 0.5, 0, 0.2027], ["Au", "2b", 0.5, 0, 0.48], ["Au", "4e", 0.5, 0.1387, 0.8383]], "relaxed_in": "r²SCAN", "starting_structure": "a calculated one from the Alexandria database"}, "ground_state": {"method": "r²SCAN", "program": "dft", "energy_above_hull_meV_per_atom": 12, "magnetic_order": "none"}, "notes_on_the_results": {"notes": ["The free electrons' plasma energy is 2.21 eV (2.5 along a, 2.2 along b and 2.0 along c). The plasmon is given for light polarised along a, where the crystal conducts best. With the transitions between bands, the lowest plasmon lies at 3.48 eV, where that polarisation's ε₁ rises through zero and ε₂, with the free electrons' part, is 2.3. With such a loss a zero counts only if its width is under a fifth of its energy, and this one's width is 0.57 eV. By axis, the lowest plasmons are: 3.48 eV along a, 3.29 eV along b and none under 8 eV (a zero at 3.14 eV is too damped) along c.", "Up to 8 eV, the mean ε₂ of the transitions between bands has a local peak of 6.7 at 5.1 eV. For light polarised along a, the ε₂ of the transitions between bands is already over 1 at 0.3 eV, the lowest energy that is looked at, so no onset is given. It is over 1 at the plasmon, so no clear window, in which it would stay under 1, opens there.", "At 633 nm, by axis, ε is −15 + 11i along a, −7.5 + 12i along b and −6.5 + 12i along c. Depending on the polarisation, it reflects 75% along a, 61% along b and 59% along c, a contrast of 16 points.", "Between 0.5 and 5 eV, a small sphere of it in water absorbs with its most prominent peak at 2.92 eV, where its cross-section for each volume is 80 μm² per μm³ and ε is −3.8 + 3.4i for the polarisation that absorbs most. The sphere's plasmon needs ε₁ near −3.5 and a small ε₂.", "From 5.24 eV to 5.94 eV, ε₁ is negative for one polarisation and positive for another, and that is the widest of several such stretches. But to count as hyperbolic it has to be larger in size than ε₂ in both, and no such range is 0.05 eV wide. Within that stretch it comes nearest at 5.85 eV, where ε is −0.69 + 6.2i along a, 0.84 + 7.4i along b and 0.02 + 6.0i along c."]}, "run_times": {"this_property": ["r²SCAN single point with independent-particle optics (10 atoms, 216 k-points, 129 empty bands, k·p interpolation between the k-points): 52 min on 4 vCPUs (Intel Xeon 6975P-C)."]}}